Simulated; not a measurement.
{"formula": "MnRu6Ga5", "space_group": "Cmmm", "property": "Mössbauer parameters", "of": {"nucleus": "99Ru"}, "method": {"name": "r²SCAN", "program": "dft", "known_error": "In our tests its isomer shifts missed 11 measured ones by 0.06 mm/s on average, of a range of 1.9."}, "notes": ["The parameters are for atoms at rest. Velocities are for the γ ray of 89.4 keV. The coupling is eQVzz, for the excited level's tabulated quadrupole moment Q of +231 mb (Stone, IAEA, INDC(NDS)-0833, 2021). A site's number counts its element's sites in the structure's order.", "The hyperfine field rests on the calculated magnetic order, leaves out its orbital and dipolar parts, which can be as large, and isn't given as a value. In our tests on two oxides, with parallel spins, it was 0.9 and 2.9 times the measured one.", "The isomer shift is against Ru metal, from the density at the nucleus by a straight line that is fitted to the measured shifts of 11 sites. Four of those are complex ions, which we calculated in salts of our own choice. We haven't compared this nucleus's calculated couplings with measured ones.", "The gradients are those of the magnetic state, whose order, uneven filling of the orbitals or slight distortion can give a site a gradient or an asymmetry that the structure's symmetry forbids.", "The remaining notes are on the crystal's structure and ground state.", "r²SCAN can give a metal moments that are too large, or that the real one lacks, and can choose the wrong order."], "values": {"sites": {"Ru1": {"isomer_shift_mm_per_s": -0.47, "quadrupole_coupling_mm_per_s": 0.17, "Vzz_1e21_V_per_m2": 2.18, "asymmetry": 0.7, "Vzz_axis": "along a", "contact_hyperfine_field_T": null}, "Ru2": {"isomer_shift_mm_per_s": -0.53, "quadrupole_coupling_mm_per_s": 0.14, "Vzz_1e21_V_per_m2": 1.8, "asymmetry": 0.61, "Vzz_axis": "along its bonds to Ga and Mn", "contact_hyperfine_field_T": null}}, "mean_isomer_shift_mm_per_s": -0.51}, "structure": {"cell": {"a": 4.23, "b": 12.697, "c": 5.992}, "sites": [["Mn", "2a", 0, 0, 0], ["Ru", "4l", 0, 0.5, 0.251], ["Ru", "8n", 0, 0.1669, 0.2499], ["Ga", "2d", 0, 0, 0.5], ["Ga", "4i", 0, 0.3365, 0], ["Ga", "4j", 0, 0.3345, 0.5]], "relaxed_in": "r²SCAN", "starting_structure": "a calculated one from the Alexandria database"}, "ground_state": {"method": "r²SCAN", "program": "dft", "energy_above_hull_meV_per_atom": 0, "magnetic_order": "antiferromagnetic"}, "notes_on_the_results": {"notes": ["At Ru1 the calculation gives a contact hyperfine field of zero.", "At Ru2 the calculation gives a contact hyperfine field of size 0.8 T.", "By Löwdin's projections, Ru1's d orbitals hold 7.50 electrons, and dxy + dx²−y² − (dxz + dyz)/2 − dz² is +0.07, with z along the axis of Vzz; Ru2's d orbitals hold 7.50 electrons, and dxy + dx²−y² − (dxz + dyz)/2 − dz² is +0.07, with z along the axis of Vzz. These counts move charge from anions to cations, so they compare only between sites with like neighbours, and to about 0.03 electron. A positive imbalance makes Vzz more positive, but uneven p orbitals, which aren't counted, often outweigh it."]}, "run_times": {"this_property": ["r²SCAN single point with electric field gradients, 2 runs (24 atoms, spin-polarised): 72 s (280 k-points) and 3.0 min (576 k-points) on 16 vCPUs (AMD EPYC).", "r²SCAN single point (24 atoms, 280 k-points, spin-polarised): 1.9 min on 16 vCPUs (AMD EPYC).", "Together these used 98 vCPU-minutes."]}}